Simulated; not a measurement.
{"formula": "Li2Hf(BO3)2", "space_group": "P-3", "property": "relaxed structure and formation energy", "method": {"name": "r²SCAN+rVV10", "program": "dft", "known_error": "On layered crystals in our tests, it missed measured formation enthalpies by 0.08 eV per atom and volumes by 1.9% on average. Its competing phases and elements may have used any of our builds. Put on one zero, their energies agreed within 0.13 meV per atom in nine of ten, but about one magnetic run in fifty ended in another state."}, "notes": ["A learned potential took the relaxation's first steps, and DFT finished it. No distortion of lower symmetry was looked for, except any that an order of spins or orbitals brings, so the crystal may be unstable against one.", "The values with spin–orbit coupling rest on a further run, with no atom moved. All the others leave it out.", "The hull is built from a list of measured and predicted phases of these elements, in the same method. Most of those were relaxed by a learned potential and then loosely by DFT, which in a few left the potential's cell as it was.", "In our tests the cohesive energies of 22 transition metals missed by 0.4 eV per atom on average, and a compound carries its elements' errors in proportion.", "The formation energy is relative to bcc Li, hcp Hf, α-rhombohedral B and O₂ molecules.", "Our list of phases has no other structure of this formula, so none was compared.", "The gap in r²SCAN+rVV10 is typically 20 to 30% too narrow, by our tests."], "structure": {"cell": {"a": 4.871, "c": 5.648}, "sites": [["Li", "2d", "1/3", "2/3", 0.3144], ["Hf", "1a", 0, 0, 0], ["B", "2d", "1/3", "2/3", 0.786], ["O", "6g", 0.063, 0.374, 0.7832]], "relaxed_in": "r²SCAN+rVV10", "before_relaxation": {"source": "a calculated one from the Alexandria database", "space_group": "P-3", "cell": {"a": 4.936, "c": 6.11}, "sites": [["Li", "2d", "1/3", "2/3", 0.2835], ["Hf", "1a", 0, 0, 0], ["B", "2d", "1/3", "2/3", 0.7978], ["O", "6g", 0.0684, 0.3724, 0.7981]]}}, "values": {"formation_energy_eV_per_atom": -2.85, "energy_above_hull_meV_per_atom": 98, "cohesive_energy_eV_per_atom": 6.45, "band_gap_eV": 5.7, "gap_is_direct": false, "least_direct_gap_eV": 5.71, "density_g_per_cm3": 4.44, "volume_Å3_per_atom": 10.55, "magnetic_order": "none", "formation_energy_with_spin_orbit_eV_per_atom": -2.849, "band_gap_with_spin_orbit_eV": 5.68, "least_direct_gap_with_spin_orbit_eV": 5.68, "dimensions_of_bonding": 2, "is_polar": false, "nearest_neighbours_Å": {"B–O": 1.37, "Li–O": 1.92, "Hf–O": 2.09}, "neighbours": {"Li": "3 O at 1.92 Å [LiO₃, with angles of 112°]", "Hf": "6 O at 2.09 Å [HfO₆ octahedron]", "B": "3 O at 1.37 Å", "O": "1 B at 1.37 Å, 1 Li at 1.92 Å and 1 Hf at 2.09 Å"}, "shortest_distances_of_other_pairs_Å": {"Li–Hf": 3.33, "Li–Li": 3.51}, "lowest_mixture_of_other_formulas": [{"formula": "LiBO2", "space_group": "I-42d", "share_of_atoms": 0.727, "formation_energy_eV_per_atom": -2.604, "structure_is_from": "the Materials Project"}, {"formula": "HfO2", "space_group": "P2_1/c", "share_of_atoms": 0.273, "formation_energy_eV_per_atom": -3.864, "structure_is_from": "the Materials Project"}], "energy_above_that_mixture_meV_per_atom": 98}, "notes_on_the_results": {"notes": ["Through its 3 O, Li shares corners with 3 Hf and 3 B. Through its 6 O, Hf shares corners with 6 Li and 6 B. Through its 3 O, B shares corners with 3 Li and 3 Hf.", "The strongest bonds, judged by their lengths, form layers, and the shortest contact between those is Li–B at 2.66 Å.", "No moments survive from a start with parallel spins.", "The band gap is indirect, from M to L. The least direct gap lies at L."]}, "run_times": {"relaxation_and_ground_state": ["The learned potential PET-MAD, first guess at the structure, which DFT may not use (11 atoms): 14 s on 4 vCPUs (AMD EPYC).", "r²SCAN+rVV10 single point, 2 runs (11 atoms): 9 s (4×4×4 k-mesh) and 11 s (81 k-points, spin-polarised) on 4 vCPUs (Intel Xeon).", "r²SCAN+rVV10 relaxation (11 atoms, 81 k-points, 8 steps): 18 s on 4 vCPUs (Intel Xeon).", "r²SCAN+rVV10 relaxation (11 atoms, 375 k-points, 2 steps): 10 s on 16 vCPUs (Intel Xeon).", "r²SCAN+rVV10 single point with band energies (11 atoms, 81 k-points, bands at 106 k-points): 5 s on 16 vCPUs (Intel Xeon).", "r²SCAN+rVV10 single point with band energies, 2 runs (11 atoms, 81 k-points): 11 s (bands at 45 k-points) and 13 s (bands at 15 k-points) on 4 vCPUs (Intel Xeon).", "r²SCAN+rVV10+SOC single point with band energies (11 atoms, 4×4×4 k-mesh, bands at 9 k-points): 5 s on 16 vCPUs (Intel Xeon).", "Together these used 10 vCPU-minutes."]}}